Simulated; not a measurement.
{"formula": "C14H16CoO9", "space_group": "P-1", "property": "magnetic ground state among collinear orders", "method": {"name": "r²SCAN+rVV10", "program": "dft", "known_error": "On insulators without a U in our tests, it told rightly whether a magnet has a net moment or is an antiferromagnet in 124 of 135, missed measured ordered moments by 0.4 μB on average, and gave an order to 9 of 22 that really have none. Its competing phases and elements may have used any of our builds. Put on one zero, their energies agreed within 0.13 meV per atom in nine of ten, but about one magnetic run in fifty ended in another state."}, "notes": ["The moments are spins alone, and a site's is that within a sphere whose radius is about 0.4 of its atom's shortest bond.", "A label such as Co1 counts that element's sites, in the structure's order.", "Without a U, the gap in r²SCAN+rVV10 of a compound with moments on an open d shell can be several times too narrow."], "caution": "Some of these results are doubtful; see the notes after them.", "values": {"magnetic_order": "antiferromagnetic", "kind_of_order_is_decided_in_this_method": null, "net_moment_μB_per_formula_unit": 0.0, "site_moments_μB": {"Co1": [2.59, -2.59], "Co2": [2.59, -2.59]}, "list_of_orders": [{"order": "the ground state's order (spins opposed in all of the Co1–Co1 pairs at 4.67 Å, none at 5.55 Å and half of the Co1–Co2 pairs at 13.37 Å)", "energy_meV_per_magnetic_atom": -1.4}, {"order": "spins opposed in all of the Co1–Co1 pairs at 4.67 Å, none at 5.55 Å and all of the Co1–Co2 pairs at 13.37 Å", "energy_meV_per_magnetic_atom": -1.4}, {"order": "spins opposed in all of the Co1–Co1 pairs at 4.67 Å, none at 5.55 Å and none of the Co1–Co2 pairs at 13.37 Å", "energy_meV_per_magnetic_atom": -1.4}, {"order": "parallel spins", "energy_meV_per_magnetic_atom": 0}]}, "structure": {"cell": {"a": 4.668, "b": 5.553, "c": 26.359, "alpha": 89.64, "beta": 90.28, "gamma": 85.91}, "sites": [["Co", "1a", 0, 0, 0], ["Co", "1f", 0.5, 0, 0.5], ["H", "2i", 0.0614, 0.5255, 0.6384], ["H", "2i", 0.0481, 0.2895, 0.5068], ["H", "2i", 0.0542, 0.8634, 0.8746], ["H", "2i", 0.0544, 0.4207, 0.2763], ["H", "2i", 0.0646, 0.1705, 0.8057], ["H", "2i", 0.0763, 0.9471, 0.4308], ["H", "2i", 0.1815, 0.5388, 0.9644], ["H", "2i", 0.2737, 0.379, 0.4662], ["H", "2i", 0.1995, 0.6374, 0.0965], ["H", "2i", 0.2426, 0.5498, 0.195], ["H", "2i", 0.319, 0.6744, 0.6747], ["H", "2i", 0.2809, 0.3164, 0.7272], ["H", "2i", 0.3063, 0.718, 0.4296], ["H", "2i", 0.3735, 0.7444, 0.343], ["H", "2i", 0.3725, 0.8138, 0.142], ["H", "2i", 0.4107, 0.7305, 0.9686], ["C", "2i", 0.1773, 0.6902, 0.6415], ["C", "2i", 0.1946, 0.0882, 0.3141], ["C", "2i", 0.2076, 0.8442, 0.8438], ["C", "2i", 0.1982, 0.2593, 0.276], ["C", "2i", 0.2141, 0.0117, 0.8057], ["C", "2i", 0.3595, 0.7125, 0.5945], ["C", "2i", 0.3823, 0.8771, 0.3128], ["C", "2i", 0.4077, 0.6405, 0.8437], ["C", "2i", 0.392, 0.2258, 0.2352], ["C", "2i", 0.3964, 0.3948, 0.1948], ["C", "2i", 0.4135, 0.9838, 0.7656], ["C", "2i", 0.4059, 0.7034, 0.108], ["C", "2i", 0.4265, 0.1555, 0.7261], ["C", "2i", 0.4861, 0.1331, 0.9329], ["O", "2i", 0.0183, 0.1037, 0.3549], ["O", "2i", 0.2333, 0.6779, 0.9838], ["O", "2i", 0.236, 0.183, 0.9493], ["O", "2i", 0.249, 0.319, 0.5012], ["O", "2i", 0.2134, 0.8439, 0.451], ["O", "2i", 0.276, 0.8696, 0.5619], ["O", "2i", 0.3478, 0.0457, 0.0534], ["O", "2i", 0.3829, 0.4893, 0.8839], ["O", "2i", 0.4194, 0.4291, 0.4083]], "relaxed_in": "r²SCAN+rVV10", "starting_structure": "a measured one from the Crystallography Open Database"}, "ground_state": {"method": "r²SCAN+rVV10", "program": "dft", "energy_above_hull_meV_per_atom": 166}, "notes_on_the_results": {"notes": ["By their coarse meshes of k-points, the list's energies can be several meV off.", "Its volume ends 5% smaller than in the measured structure from which it began. The calculation leaves out thermal and zero-point expansion.", "Spins are opposed in all of the Co1–Co1 pairs at 4.67 Å and in all of the Co2–Co2 pairs at 4.67 Å. The spins form (100) layers 2.3 Å apart, two up and two down.", "This is the lowest state found from 13 collinear starts. The list's distances and energies, per Co, are from rougher runs with fewer k-points, on the structure relaxed from parallel spins. With the full k-points, and relaxed only where that promised a gain, this state lies 1.4 meV per Co below parallel spins. Relaxing this order promised next to no gain, so its structure is the one to which the parallel start relaxed. The list leaves out further states."]}}